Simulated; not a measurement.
{"material": "amorphous Al₁O₀.₃₃N₀.₇₈ on Ge", "family": "amorphous insulators on silicon, germanium and other cubic channels", "design": {"channel": "Ge", "host": "Al", "guest": null, "share": 0.1, "nitrogen": 0.7}, "what": "band alignment of amorphous Al₁O₀.₃₃N₀.₇₈ and Ge(001), as the mean of 10 stacks", "method": "A stack is periodic, with two abrupt interfaces on Ge(001), and has no native oxide, interlayer or hydrogen. No fixed charge is added. The insulator has just enough extra anions to take the electrons of the faces' cut bonds. The insulator was melted and quenched between the faces by the learned potential PET-MAD, with every mass set to 25 u, under restraints that keep the channel whole, its back bonds free of anions, the anions apart and the film unpolarised. Then r²SCAN relaxed it for up to about eight steps at one k-point, with the channel's inner planes held, and lined up the two sides by the potentials at their atoms. The insulator's edges are medians over 6 cells of the glass alone, which PET-MAD quenched and r²SCAN relaxed. They are from PBE0 with 1/ε∞ of exact exchange, in one snapshot of PET-MAD's zero-point and 300 K vibrations. The channel's edges are HSE06's at r²SCAN's lattice, with the valence edge raised as spin–orbit coupling raises r²SCAN's. The code is our DFT code, but for the channel's lattice and spin–orbit shift and the glass's ε∞, which are VASP's. VASP is version 6.6.1, in our patched build r9 for the channel, and our patched build r10 for the permittivity. Stacks and cells of the glass are tested by their structures, with limits of our own, and those that fail are left out of the means. A stack fails if no chain of bonds leads through its insulator, if it holds a molecule of N₂, or if it partly crystallised. A cell of the glass fails for either of the last two reasons, and also counts as partly crystallised if neighbouring cations' bond-order vectors q₆ overlap by over 0.5 on average. One with a bond between two anions is also run in r²SCAN on 2×2×2 k-points, and fails unless it has a gap of at least 0.5 eV there. Any that fail several tests are counted under only one. The method's own check against measurements was made without these tests. PET-MAD gives forces in two ways, as the gradient of its energy and by a quicker direct prediction, which needn't agree with it. The glass alone was quenched with the gradient. The stacks, and the glasses in the method's own check against measurements, were quenched with the direct forces. On average, the middles of the stacks' films are 93% as dense as the glass. In 1 of the 10 stacks that count, the film has a bond between two anions. In 8 of the 10 stacks that count, the potential bends inside the channel as if that had lost electrons to the film. The optical permittivity is from r²SCAN in VASP.", "check_against_measurements": {"summary": "This method failed its check, against internal photoemission from one group on 12 channels and photoemission from seven groups on silicon. Between channels, a change in the insulator's conduction edge over the channel's valence edge was 0.68 eV off (root mean square), where 0.5 was allowed and predicting no change gives 0.70. A change of insulator was 0.69 eV off for electrons, against 0.64, and 0.87 for holes, against 0.92. Without silica, both were about twice as far off as predicting no change. Against internal photoemission, the conduction edges of insulators other than silica lay 0.5 eV too low on silicon, on average, and 0.5 eV too high on germanium. Barriers for holes were 0.7 eV too high on average, and Al₂O₃'s and HfO₂'s on silicon 0.9 to 2.3 eV too high. Nine of the alloy channels weren't compared, SiGe among them. The channel's gap, which the barrier for electrons subtracts, is unchecked, as are the density, the permittivity and the bonds.", "properties": {}}, "caveats": ["The potential feels no long-range field, and it sets where the ions near the interface end up, and so the interface's dipole. Melting eight pairs again in r²SCAN moved their mean barriers by up to 0.7 eV, and the standard errors leave that out.", "A stack has a gap if r²SCAN gives it over 0.3 eV at its one k-point. The others are averaged in, and the mean is unsound if they are the majority.", "By our own rule, a cell is partly crystallised if its cations' strongest Bragg peak is over half a perfect crystal's. Glassy ones have 0.15 to 0.4 of it, and some lie between.", "The hybrid's gaps of these glasses can miss those of real films by about 2 eV either way. Silica's is 9.9 eV against a measured 8.9 (Afanas'ev and Stesmans, 2000)."], "percent_of_stacks_with_a_gap": 10.0, "channel_gap_ev": 0.618, "values": {"electron_barrier_ev": null, "hole_barrier_ev": null, "insulator_gap_ev": 4.246, "density_g_cm3": 3.034, "optical_permittivity": 3.93}, "standard_errors_of_sampling": {"electron_barrier_ev": null, "hole_barrier_ev": null, "insulator_gap_ev": 0.084, "density_g_cm3": 0.021, "optical_permittivity": 0.024}, "standard_deviation_between_stacks_ev": null, "with_the_glass_edges_from": {"r2scan": {"electron_barrier_ev": null, "hole_barrier_ev": null}, "hse06": {"electron_barrier_ev": null, "hole_barrier_ev": null}, "dielectric_dependent_pbe0_at_rest": {"electron_barrier_ev": null, "hole_barrier_ev": null}}, "tests_of_the_structures": {"stacks": {"calculated": 10, "passed": 10}, "cells_of_the_glass": {"calculated": 6, "passed": 6}}, "definitions": "The barrier for holes is the channel's valence edge less the insulator's, and that for electrons is the insulator's conduction edge less the channel's. By our own rule, the glass's valence edge passes over one filled level for every 20 anions, which in oxides usually puts it 0.2 to 0.7 eV under the highest, and with nitrogen can put it further. Its conduction edge passes over up to as many empty levels that are spread over fewer than ten atoms.", "notes_on_the_results": {"why_null": "Most of this design's stacks have no gap, so charge can cross their interfaces and pin the line-up. The mean barriers are left null, as are those of each stack with no gap. Values of electron_barrier_ev, hole_barrier_ev and standard_deviation_between_stacks_ev that aren't known to be sound are left out."}, "run_times": ["r²SCAN and HSE06 on the channel's crystal in our DFT code (8 atoms): 44 s on 16 vCPUs (Intel Xeon).", "melt and quench of the insulator on the channel with PET-MAD, 10 runs (273 atoms): 662 to 1,898 s each on 16 vCPUs (AMD EPYC, Intel Xeon).", "r²SCAN relaxation of the stack in our DFT code, 10 runs (273 atoms): 222 to 711 s each on 16 vCPUs (AMD EPYC, Intel Xeon).", "melt, quench and vibrations of the glass with PET-MAD, on its energy's gradient, 6 runs (135 atoms): 4,483 to 4,625 s each on 4 vCPUs (AMD EPYC).", "r²SCAN relaxation of the glass in our DFT code, 6 runs (135 atoms): 66 to 176 s each on 16 vCPUs (AMD EPYC).", "levels of the glass in our DFT code, once with HSE06 and twice with dielectric-dependent PBE0, 6 runs (135 atoms): 134 to 224 s each on 16 vCPUs (AMD EPYC, Intel Xeon)."]}